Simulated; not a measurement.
{"formula": "In2GaF8", "space_group": "C2/m", "property": "optical response and colour of a metal", "method": {"name": "r²SCAN", "program": "dft", "known_error": "In our tests on 21 metals, its reflectance near 633 nm missed the measured one by 4 percentage points in the median, but by 19 to 28 in copper, TiN and AuAl₂, and in an earlier test by 38 in VN."}, "notes": ["The spectrum is that of independent particles, without local fields or spin–orbit coupling. The free electrons' damping isn't calculated, but taken as 0.1 eV. The transitions between bands are smeared by 0.1 eV, and their lifetimes, which would smooth peaks and dips, are left out.", "A reflectance is a flat surface's at normal incidence, and the colour is that of its mirror reflection in daylight. They and ε are means over polarisations. The film is free-standing and has that mean ε, and the sunlight is AM1.5G. The sphere is far smaller than the wavelength, and a value for a range is a mean over photon energy.", "The lowest plasmon is taken as the first energy at which ε₁ rises through zero with an ε₂ under 2, or under 5 if that zero is sharp. The strongest peak of energy loss can lie far higher."], "caution": "The crystal's structure or ground state is in some doubt; see the notes after the results.", "structure": {"cell": {"a": 9.177, "b": 6.98, "c": 4.508, "beta": 108.31}, "sites": [["In", "4i", 0.3348, 0, 0.6362], ["Ga", "2a", 0, 0, 0], ["F", "4i", 0.1273, 0, 0.7552], ["F", "4i", 0.4124, 0, 0.2021], ["F", "8j", 0.1371, 0.1885, 0.2594]], "relaxed_in": "r²SCAN", "starting_structure": "a calculated one from the Alexandria database"}, "values": {"unscreened_plasma_energy_of_free_electrons_eV": 2.64, "least_unscreened_plasma_energy_over_polarisations_eV": 2.05, "polarisation_of_plasmon_and_onset": "in the direction in which the crystal conducts best", "lowest_plasmon_eV": 2.18, "interband_onset_eV": 7.03, "width_of_clear_window_above_plasmon_eV": 4.86, "reflectance_percent": {"450 nm": 2, "550 nm": 6, "633 nm": 32, "650 nm": 39}, "permittivity_at_633_nm": {"ε1": 0.0, "ε2": 0.17}, "interband_ε2": {"0.5 eV": 1.0, "0.75 eV": 11, "1 eV": 3.6, "1.25 eV": 1.1, "1.5 eV": 0.43, "2 eV": 0.07, "3 eV": 0.27, "5 eV": 0.15}, "plasmonic_quality_−ε1/ε2_at_633_nm": 0.0, "colour_CIELAB": {"L*": 41, "a*": 37, "b*": 45, "C*": 58}, "sunlight_absorbed_by_an_opaque_piece_percent": 54, "daylight_through_a_10_nm_film_percent": 99, "width_of_hyperbolic_range_eV": 0.26, "absorption_of_a_small_sphere_in_water_um2_per_um3": {"400 to 700 nm": 1.9, "700 to 1350 nm": 43}, "mean_interband_ε2_from_800_to_2500_nm": 3.9}, "ground_state": {"method": "r²SCAN", "program": "dft", "energy_above_hull_meV_per_atom": 96, "magnetic_order": "none"}, "notes_on_the_results": {"notes": ["The free electrons' plasma energy is 2.64 eV (3.4 at 5° from c, 2.3 nearly perpendicular to the bc plane and 2.0 along b). The plasmon is given for light polarised in the direction in which the crystal conducts best. With the transitions between bands, the lowest plasmon lies at 2.18 eV, where that polarisation's ε₁ rises through zero and ε₂, with the free electrons' part, is 0.12.", "Up to 8 eV, the mean ε₂ of the transitions between bands has local peaks of 11 at 0.8 eV and 0.71 at 3.5 eV. For light polarised in the direction in which the crystal conducts best, the ε₂ of the transitions between bands first reaches 1 at 7.03 eV. It stays under 1 from the plasmon up to 7.03 eV, which is a clear window of 4.86 eV.", "At 633 nm, by axis, ε is −0.63 + 0.18i at 17° from c, 0.16 + 0.20i at 36° from a and 0.47 + 0.14i along b. Depending on the polarisation, the reflectance runs from 4 to 77%, a contrast of 73 points.", "Between 0.5 and 5 eV, a small sphere of it in water absorbs with its most prominent peak at 1.40 eV, where its cross-section for each volume is 111 μm² per μm³ and ε is −3.7 + 0.78i for the polarisation that absorbs most. The sphere's plasmon needs ε₁ near −3.5 and a small ε₂.", "From 1.87 eV to 2.13 eV the crystal is hyperbolic: ε₁ is negative for one polarisation and positive for another, and in both larger in size than ε₂. The loss matters least at 1.97 eV, where ε is −0.60 + 0.17i at 17° from c and 0.50 + 0.14i along b. Its lower end is set by the positive ε₁, and just beyond it ε is 0.16 + 0.19i along b. Its upper end is set by the negative ε₁, and just beyond it ε is −0.11 + 0.13i at 15° from c.", "The remaining notes are on the crystal's structure and ground state.", "The ground state's Fermi level lies about 2.1 eV above a gap of about 3.5 eV, with 1 electron between them for every 11 atoms.", "In our runs, under 1% of the halogen-rich crystals that began from a measured structure were metals without moments. So the real crystal may distort, split its valences or take moments, and have a gap, though HSE06 seldom opened one in such a metal's own structure."]}, "run_times": {"this_property": ["r²SCAN single point with independent-particle optics (11 atoms, 448 k-points, 224-point k-mesh for the optics, 92 bands, k·p interpolation between the k-points): 45 s on 16 vCPUs (Intel Xeon)."]}}